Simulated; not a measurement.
{"material": "amorphous As₂₅Te₄₉Se₂₆", "nominal_atomic_percent": {"As": 25.0, "Se": 26.0, "Te": 49.0}, "how_its_cells_were_made": "A learned potential (a NEP) cooled 6 melts of about 100 atoms (starting temperature 1200 K) at 0.7 K/ps, under 0.3 GPa, and another, PET-MAD, annealed them. VASP, in r²SCAN+rVV10 without spin, then relaxed each glass's atoms and volume at 0 K. The melts were cooled under a load, which was chosen to bring six trial glasses near their measured densities. So fast a quench leaves more disorder than a real glass has, and the composition may really crystallise or unmix.", "cells": 6, "density": {"method": "The volume that VASP's r²SCAN+rVV10 gave after the learned potential's quench.", "known_error": "It was about 4% under the measured density in 32 chalcogenide glasses and films.", "g_per_cm3": 5.17}, "thermal_conductivity": {"method": "Calculated by the harmonic theory of Allen and Feldman, in r²SCAN+rVV10 without spin, by our plane-wave PAW DFT code. That relaxed each cell's atoms again at its volume, to 0.003 eV/Å, and found its force constants by perturbation theory, at 300 eV and Γ. They were interpolated to 4×4×4 wavevectors, with the long-ranged forces of the Born charges. Those forces are left out in cells 1, 4 and 6, where the filled and empty levels at that k-point, which may be a defect's, lie within 0.5 eV, and the levels there are smeared by 0.05 eV. A mode's diffusivity sums its couplings to the others by the heat flux, and we gave that sum's delta function a Gaussian's standard deviation of 0.29 to 0.32 meV, which is four spacings of the lower half of the modes. The modes have Bose–Einstein statistics, and the structure is frozen at every temperature. Anharmonicity, the long free paths of sound waves, any electrons' heat and a film's interfaces are left out.", "known_error": "It usually reads low, and it failed its check on changes. For about 35 chalcogenide glasses and films at room temperature, it gave a median of about 0.75 of the measured value, and 0.6 to 1.15 for eight in ten. Most bulk selenides read about 0.7, as did Ge₂Sb₂Te₅, the best-measured film, while one laboratory's films and two Te-rich glasses mostly read high. It followed the changes among bulk Ge–Ga–Se glasses, but among like tellurides it did worse than assuming none. Other temperatures are unchecked, and many such glasses soften or crystallise below 600 K.", "numerical_tests": "In tests on about ten chalcogenide cells, another k-point moved the value at 300 K by up to 4%, and the recommended 500 eV by about 1% at most. Leaving out the Born charges' forces lowered it by 2 to 6%. VASP's force constants, with our own sum, gave 7% more in one cell. Twice the atoms moved GeSe₂'s by −1 ± 3%.", "cautions": ["Some of these results are doubtful; see the notes after them."], "at_300_k_w_per_m_k": 0.133, "its_standard_error_over_the_cells": 0.003, "by_cell_at_300_k_w_per_m_k": {"1": 0.138, "2": 0.135, "3": 0.14, "4": 0.122, "5": 0.137, "6": 0.127}, "thermal_diffusivity_at_300_k_mm2_per_s": 0.109, "by_temperature_w_per_m_k": {"100 K": 0.126, "150 K": 0.13, "200 K": 0.132, "250 K": 0.133, "300 K": 0.133, "400 K": 0.134, "500 K": 0.134, "600 K": 0.134}, "notes_on_the_results": {"cautions": ["In cell 1, some interpolated modes away from Γ are imaginary, and are left out."]}}, "minimum_thermal_conductivity": {"method": "Cahill and Pohl's formula, for comparison, with the speeds of sound from Voigt's averages of VASP's r²SCAN+rVV10 elastic constants. For those a learned potential proposed how the ions follow a strain.", "known_error": "It reads high. For about 35 chalcogenides, the value at 300 K was a median 1.3 times the measured one, and 1.1 to 2.1 for eight in ten. Such cells' Young's moduli average about 14% under the measured ones, so the speeds are probably a little low.", "longitudinal_and_transverse_speeds_km_per_s": [2.15, 1.13], "at_300_k_w_per_m_k": 0.24, "at_high_temperature_w_per_m_k": 0.24}, "thermodynamics": {"method": "Our harmonic sums over the same r²SCAN+rVV10 modes of our DFT code, at constant volume.", "known_error": "They weren't checked against measurements. They leave out anharmonicity, expansion, the glass transition and the configurational entropy.", "heat_capacity_j_per_g_k": {"100 K": 0.192, "150 K": 0.217, "200 K": 0.228, "250 K": 0.234, "300 K": 0.237, "400 K": 0.24, "500 K": 0.242, "600 K": 0.243}, "vibrational_entropy_at_300_k_j_per_k_and_mole_of_atoms": 47.1, "zero_point_energy_mev_per_atom": 20.8}, "vibrations": {"method": "Our sums over the same harmonic r²SCAN+rVV10 modes and Allen–Feldman diffusivities of our DFT code, with the cells pooled. A participation ratio is 1 where all atoms share a mode's energy equally.", "known_error": "They weren't checked against measurements. In four cells of various glasses, VASP's wavenumbers agreed within about 5 cm⁻¹ (root mean square). So small a cell describes the lowest band poorly, and overstates a localised mode's participation ratio.", "columns": ["per cent of the modes", "their mean diffusivity in mm²/s", "per cent of the conductivity at 300 K", "their mean participation ratio at Γ", "per cent of the infrared intensity at Γ, by the Born charges of cells 2, 3 and 5"], "by_wavenumber_per_cm": {"0 to 20": [3.9, 0.401, 15.0, 0.4, 1.1], "20 to 40": [12.2, 0.259, 30.0, 0.47, 3.8], "40 to 60": [14.5, 0.18, 24.7, 0.46, 8.4], "60 to 80": [13.6, 0.117, 15.0, 0.42, 10.1], "80 to 100": [10.5, 0.077, 7.6, 0.35, 9.6], "100 to 120": [6.8, 0.042, 2.7, 0.21, 8.2], "120 to 140": [4.4, 0.021, 0.9, 0.11, 6.3], "140 to 160": [4.6, 0.016, 0.7, 0.07, 7.7], "160 to 180": [6.4, 0.018, 1.0, 0.1, 13.0], "180 to 200": [6.7, 0.018, 1.1, 0.09, 10.8], "200 to 220": [5.1, 0.011, 0.5, 0.08, 8.4], "220 to 240": [5.2, 0.009, 0.4, 0.08, 6.5], "240 to 260": [4.0, 0.007, 0.2, 0.06, 4.4], "260 to 280": [2.1, 0.006, 0.1, 0.05, 1.7]}}, "dielectric_response": {"method": "Perturbation theory in r²SCAN+rVV10 by our DFT code, on one shifted k-point, with the ions' part from the harmonic modes at Γ. One soft mode can dominate that part in a cell, so these are medians over cells 2, 3 and 5.", "known_error": "These weren't checked against measurements, and defect levels in a quenched cell's gap can inflate them. In 99 chalcogenide cells the electronic constant was a median 6% above that of a method in VASP, and the static one 9%. In cells 2, 3 and 5, the program warned that the k-points may be too few for this response.", "electronic_dielectric_constant": 15.8, "static_dielectric_constant": 28.2, "mean_born_charges_e": {"As": 1.56, "Se": -1.4, "Te": -0.07}}, "run_times": ["r²SCAN+rVV10 relaxation, perturbation theory and Allen–Feldman sums in our DFT code, 3 runs (96 to 104 atoms): 983 to 3,512 s each on 16 vCPUs (AMD EPYC).", "r²SCAN+rVV10 relaxation, perturbation theory with a field and Allen–Feldman sums in our DFT code, 3 runs (96 to 104 atoms): 1,177 to 3,719 s each on 16 vCPUs (AMD EPYC)."]}